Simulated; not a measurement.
{"formula": "K3Cd2PdF9", "space_group": "P-3m1", "property": "Bader charges", "method": {"name": "r²SCAN, with Bader's analysis of the density", "program": "our DFT code", "known_error": "In our tests on over 100 crystals, our DFT code's and VASP's mean charges of an element differed by 0.01 e in the median, and by about 0.3 e at most, in perchlorates, where our DFT code's match a calculation with all the electrons."}, "notes": ["A Bader charge is not an oxidation state: in a salt it's usually smaller, and in an alloy it also counts how the atoms share the space.", "Our own script averages the atoms' charges, and gives any maximum of the density on a bond between two like atoms of a non-metal or metalloid to those atoms.", "The remaining notes are on the crystal's structure and ground state.", "r²SCAN can choose the wrong magnetic order, or give one to a crystal that really has none."], "caution": "The crystal's structure or ground state is in some doubt; see the notes after the results.", "values": {"mean_charges_e": {"K": 0.92, "Cd": 1.5, "Pd": 1.3, "F": -0.78}, "mean_basin_volumes_Å3": {"K": 21.0, "Cd": 13.6, "Pd": 14.3, "F": 15.9}}, "structure": {"cell": {"a": 6.152, "c": 7.55}, "sites": [["K", "1a", 0, 0, 0], ["K", "2d", "1/3", "2/3", 0.3434], ["Cd", "2d", "1/3", "2/3", 0.8319], ["Pd", "1b", 0, 0, 0.5], ["F", "3e", 0.5, 0, 0], ["F", "6i", 0.1661, 0.8339, 0.6626]], "relaxed_in": "r²SCAN", "starting_structure": "a calculated one from the Alexandria database"}, "ground_state": {"method": "r²SCAN", "program": "our DFT code", "energy_above_hull_meV_per_atom": 36, "magnetic_order": "antiferromagnetic"}, "notes_on_the_results": {"notes": ["The remaining notes are on the crystal's structure and ground state.", "A non-collinear magnetic order, of which none was calculated, is likely to be lower.", "Without a U, the gap in r²SCAN of a compound with moments on an open d shell can be several times too narrow."]}, "run_times": {"this_property": ["Our DFT code, r²SCAN single point with Bader charges (30 atoms, 72 k-points, spin-polarised): 64 s on 16 vCPUs (Intel Xeon)."]}}